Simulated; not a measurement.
{"formula": "V6Ru5Ir", "space_group": "P2/m", "property": "orbital make-up of the electronic states", "method": {"name": "r²SCAN, with Löwdin's projections of the states", "program": "our DFT code", "known_error": "In our tests on 61 crystals, our DFT code and VASP agreed within 0.05 eV on a centre and 1 point on a share nine times in ten, but another choice of orbitals often changes a share by 10 to 60% of itself, and typically moves a centre by 0.1 eV, or by 0.3 for an early metal's d and 0.7 for a metal's p."}, "notes": ["Our DFT code projects the states on free atoms' orbitals, made orthogonal by Löwdin's method, and our own script averages over energy, so counts and shares are approximate.", "A shell's centre is the mean energy of the middle 80% of its filled states, over all its element's atoms, and its marks are the means around their 10% and 90% points. Its count includes its share of the bonds, so a formally empty shell has one too.", "Energies are from the Fermi level, and states are counted down to −12 eV, or −17 for V 3d. A shell may have gaps between its marks, so its centre is a mean and needn't be a level. Weight in a distant band can pull a mark far out, and the centre too.", "Densities of states are of both spins, and are converged to about 5%, except beside narrow peaks and in dips. Those at the Fermi level are averaged over about 0.1 eV, so beside a steep edge they take in its tail.", "The rest of the states lies in shells that aren't named, such as most elements' outer s, or in no orbital, as between the atoms. Most metals' empty p shells aren't projected on, so their neighbours' counts and shares take in part of that weight.", "These states are calculated without spin–orbit coupling, which would split Ir 5d.", "The remaining notes are on the crystal's structure and ground state.", "r²SCAN can give a metal moments that are too large, or that the real one lacks, and can choose the wrong order."], "caution": "The crystal's structure or ground state is in some doubt; see the notes after the results.", "structure": {"cell": {"a": 4.346, "b": 5.769, "c": 6.645, "beta": 103.81}, "sites": [["V", "2i", 0, 0.2469, 0], ["V", "4o", 0.369, 0.2492, 0.646], ["Ru", "1d", 0.5, 0, 0], ["Ru", "2m", 0.1124, 0, 0.3138], ["Ru", "2n", 0.1116, 0.5, 0.3125], ["Ir", "1e", 0.5, 0.5, 0]], "relaxed_in": "r²SCAN", "starting_structure": "a calculated one from the Alexandria database"}, "values": {"filled_shells": {"V 3d": {"electrons_per_atom": 3.8, "centre_eV": -2.61, "lower_mark_eV": -4.9, "upper_mark_eV": -0.6}, "Ru 4d": {"electrons_per_atom": 7.3, "centre_eV": -3.25, "lower_mark_eV": -5.1, "upper_mark_eV": -1.3}, "Ir 5d": {"electrons_per_atom": 7.9, "centre_eV": -4.0, "lower_mark_eV": -5.5, "upper_mark_eV": -1.7}}, "states_at_the_fermi_level_per_eV_per_atom": 0.45, "mean_states_per_eV_per_atom_in_ranges_from_the_fermi_level": {"−1.5 to 0 eV": 0.74, "−0.3 to 0 eV": 0.44, "0 to 0.3 eV": 0.8, "0 to 1.5 eV": 1.59}, "shares_at_the_fermi_level_percent": {"V 3d": 66, "Ru 4d": 19, "Ir 5d": 5, "the rest": 10}, "states_at_the_fermi_level_per_eV_per_atom_of_its_element": {"V 3d": 0.59, "Ru 4d": 0.2, "Ir 5d": 0.26}}, "ground_state": {"method": "r²SCAN", "program": "our DFT code", "energy_above_hull_meV_per_atom": 27, "magnetic_order": "antiferromagnetic"}, "notes_on_the_results": {"notes": ["Within 1.5 eV of the Fermi level the density of states, per eV and atom and averaged over about 0.1 eV, is highest (2.12) at +1.10 eV. Within 1.5 eV of the Fermi level it is lowest (0.40) at −0.10 eV.", "The remaining notes are on the crystal's structure and ground state.", "The crystal's relaxation began in space group Cmmm with 12 atoms in the primitive cell, and didn't keep that symmetry.", "Against the structure on which the magnetic orders were first compared, the lowest one's relaxation strains the crystal by up to 4.7% and shifts atoms by up to 0.20 Å."]}, "run_times": {"this_property": ["Our DFT code, r²SCAN single point with density of states (24 atoms, 180 k-points, 1,080-point k-mesh for the density of states, spin-polarised): 5.2 min on 16 vCPUs (Intel Xeon)."]}}